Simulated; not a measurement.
{"property": "migration barrier of a dopant or an impurity", "host": "CdTe", "host_structure": "zinc-blende", "guest": "Au", "defect": "interstitial Au", "charge": 1, "unpaired_electrons": 0, "choice_of_charge": "A rough first look in r²SCAN tried the charges +3, +1, 0 and −1, and set aside +3, for which it had no lowest form that held its carriers. This one was taken as the lowest of the rest over part of the gap. It needn't be the stable one at a given Fermi level.", "definition": "The highest point of the lowest path that was found on which the guest can travel without end in at least one direction, counted from the defect's lowest form (a form is a relaxed local minimum), at a fixed charge and spin. As for diffusion in equilibrium, the path needn't pass through that form, though a guest that starts there has to get out of it first. The guest may take a host atom's site while that atom stays beside it (within 3.3 Å for the lowest form, unless the path has a lower one, and about 4.7 Å on the way, or 0.3 Å more in the larger cell). It leaves out the energy to form the defect, and any trapping at others.", "method": "Plane-wave PAW DFT in our DFT code, on the host's r²SCAN lattice, with the supercell fixed and all atoms free. Forms were relaxed from many starts and joined by climbing-image elastic bands, in r²SCAN at 420 eV, in 64 sites with 2×2×2 k-points. The search then went on from its low forms and hops in 128 sites with one mean-value k-point. In all it took 75 relaxations and 43 bands in r²SCAN. r²SCAN's barrier is from single points on the deciding structures, at 520 eV with 2×2×2 k-points. HSE06's adds to each of those the change from r²SCAN to HSE06 in the 64-site cell, where both relaxed the forms and the bands. HSE06 had no search of its own. The barrier has no spin polarisation. Single points at 420 eV, with the searches' k-points, then tested the lowest form and the highest saddle against r²SCAN's triplet and, if that lay under 2.5 eV above, against a start with opposite spins. Warnings about magnetism can come from those. A charged cell has a uniform background, and no correction, which would nearly cancel in a barrier. There is no zero-point, thermal, spin–orbit or added dispersion term.", "known_errors": "Against measured barriers of interstitials, r²SCAN missed 13 in covalent semiconductors, mostly silicon, by 0.11 eV on average (at worst 0.75 too low); 5 of H, Li and He in TiO₂, SnO₂ and In₂O₃ by 0.42 eV on average (at worst 1.15 too low); and 10 loosely measured ones, most in nitrides, by 0.43 eV on average (at worst 1.15 too low). HSE06 did about as well. None was of a halogen or in HfO₂, ZrO₂ or Al₂O₃, and a measured barrier can include trapping or be along a harder direction. The search can miss a lower form or path. A second one, with other random starts and twice the effort, moved 3 of 97 barriers by over 0.1 eV. VASP, on the same structures, came within 0.02 eV of 18 r²SCAN barriers of closed-shell defects in hosts with a gap, on average, and 0.11 at worst.", "migration_barrier_eV": {"r2SCAN": 0.49, "HSE06": 0.49}, "r2SCAN_barrier_is_for_travel": "in all three dimensions", "directions": {"about": "These are r²SCAN's as relaxed, and those by extent count from form A. Directions and planes are in the conventional cell, and stand for their equivalents, which together may span more dimensions than one path does. All but the lowest had a lighter search, and so are upper bounds.", "r2SCAN_barriers_by_extent_of_travel_eV": {"in all three dimensions": 0.5}}, "path": {"about": "Structures and energies here are r²SCAN's as relaxed, before the final single points, and energies count from form A. A letter stands for all of a form's copies by symmetry, and a hop may be taken either way. Up to five of the lowest forms are listed, with those on the path. Other atoms than those named may lie well off their sites.", "forms": {"A": {"r2SCAN_energy_eV": 0.0, "is": "Au between the sites. Nearest to the guest are 3 Te at 2.78 to 2.79 Å and 3 Cd at 2.88 to 2.90 Å."}, "B": {"r2SCAN_energy_eV": 0.08, "is": "Au between the sites. Nearest to the guest are 2 Te at 2.58 to 2.59 Å and 1 Cd at 2.65 Å."}}, "hops": [{"hop": 1, "between": ["A", "B"], "largest_moves": "Au by 1.3 Å", "r2SCAN_energies_along_it_eV": [0.04, 0.1, 0.11, 0.1, 0.07]}, {"hop": 2, "between": ["A", "A"], "largest_moves": "Au by 2.7 Å", "r2SCAN_energies_along_it_eV": [0.04, 0.12, 0.37, 0.5, 0.36, 0.09, 0.0], "is_the_highest": true}], "a_sequence_of_hops_that_repeats": [1, 1, 2], "at_the_highest_saddle": "Nearest to the guest are 2 Cd at 2.75 to 2.92 Å, 1 Te at 2.79 Å, 2 Te at 3.08 to 3.11 Å and 2 Cd at 3.13 to 3.15 Å."}, "r2SCAN_as_relaxed_by_sites_in_the_supercell_eV": {"64": 0.49, "128": 0.51, "64, for the larger cell's form and saddle": 0.49}, "structures": {"about": "The cells are the host's r²SCAN ones. The atoms are those within 4.5 Å of the guest, in Å from it, as r²SCAN relaxed them. The saddle needn't lie beside the lowest form.", "space_group": "F-43m (216)", "conventional_cell_ang": [[6.557, 0.0, 0.0], [0.0, 6.557, 0.0], [0.0, 0.0, 6.557]], "supercell_ang": [[0.0, 13.115, 13.115], [13.115, 0.0, 13.115], [13.115, 13.115, 0.0]], "lowest_form": ["Au 0.00 0.00 0.00", "Te -0.97 -0.99 2.42", "Te -0.97 2.42 -0.99", "Te 2.42 -0.98 -0.98", "Cd -2.70 0.71 0.71", "Cd 0.73 -2.72 0.71", "Cd 0.73 0.71 -2.72", "Te 2.32 2.32 2.31", "Cd 0.72 0.70 4.00", "Cd 0.72 4.01 0.70", "Cd 4.02 0.71 0.70", "Te -4.24 -0.96 -0.96", "Te -0.95 -4.25 -0.96", "Te -0.95 -0.95 -4.25", "Cd -2.57 -2.58 -2.58"], "highest_saddle": ["Au 0.00 0.00 0.00", "Cd -1.69 1.32 1.72", "Te 0.18 2.78 -0.18", "Cd 1.92 1.11 -1.90", "Te -3.04 -0.49 -0.15", "Te 0.16 -0.50 3.06", "Cd -1.36 -2.15 -1.83", "Cd 1.84 -2.16 1.38", "Te 0.24 -0.53 -3.53", "Te 3.54 -0.53 -0.23", "Te 0.22 -3.85 -0.21"]}, "warnings_in_any_run_including_those_set_aside": {"cutoff_below_recommended": "The cutoff of 420 eV is below the recommended 500 eV.", "lost_moment": "An atom or the cell lost its initial magnetic moment.", "neb_end_point": "The last end point has a residual force of 0.0535 eV/Å, so the barrier from this end point is underestimated."}, "run_times": ["a first look at one charge, with several r²SCAN relaxations side by side, in our DFT code (65 atoms): 2,101 s on 16 vCPUs (AMD EPYC).", "a stretch of the search, which is many r²SCAN relaxations and elastic bands, in our DFT code, 8 runs (65 to 129 atoms): 1,343 to 7,205 s each on 16 vCPUs (AMD EPYC, Intel Xeon).", "r²SCAN single point, in our DFT code, 2 runs (65 atoms): 108 to 140 s each on 16 vCPUs (AMD EPYC).", "r²SCAN single point, at the higher cutoff and on the finer mesh, in our DFT code, 3 runs (129 atoms): 384 to 468 s each on 16 vCPUs (AMD EPYC).", "relaxations in r²SCAN and then in HSE06, in our DFT code, 2 runs (65 atoms): 799 to 848 s each on 16 vCPUs (AMD EPYC).", "elastic bands in r²SCAN and then in HSE06, with their ends' relaxations, in our DFT code (65 atoms): 1,182 s on 32 vCPUs (AMD EPYC).", "HSE06 single point, in our DFT code (65 atoms): 698 s on 16 vCPUs (AMD EPYC).", "r²SCAN single points that test a closed shell against spin-polarised states, in our DFT code (129 atoms): 870 s on 16 vCPUs (AMD EPYC).", "r²SCAN and HSE06 single points that test a closed shell against spin-polarised states, in our DFT code, 2 runs (65 atoms): 3,992 to 4,112 s each on 16 vCPUs (AMD EPYC)."]}